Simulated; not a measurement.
{"formula": "CdTe", "space_group": "F-43m", "property": "the band gap as a Kohn–Sham gap plus an explicit derivative discontinuity", "method": {"name": "the GLLB-SC potential, starting from the crystal as relaxed in r²SCAN+rVV10", "program": "GPAW 26.7.0", "run_in": "GLLB-SC", "in_general": "Kuisma and colleagues' potential (2010) models exact exchange, and jumps when an electron is added. It runs self-consistently on the ground state's structure, in any antiferromagnetic order, without spin–orbit coupling. Against measured gaps (Tran and Blaha's list, 2017), at measured cells, ours err by 0.35 eV without bias for 29 common s–p semiconductors. They average 0.8 eV too high for 19 wide-gap insulators, and 0.9 too low for four copper(I) compounds. GPAW gives the levels and the discontinuity, and our own scripts find the band edges. Any check in JDFTx uses pseudopotentials from an atomic solver of our own, since it can't read GPAW's files."}, "values": {"band_gap_in_GLLB-SC_in_eV": 1.41, "excess_of_the_least_direct_gap_over_the_band_gap_in_GLLB-SC_in_eV": 0}, "structure": {"cell": {"a": 6.52}, "sites": [["Cd", "4a", 0, 0, 0], ["Te", "4c", 0.25, 0.25, 0.25]], "relaxed_in": "r²SCAN+rVV10", "starting_structure": "a measured one from the Crystallography Open Database"}, "notes_on_the_results": {"notes": ["Band gap in GLLB-SC, by GPAW, on the structure that r²SCAN+rVV10 gave: 1.41 eV, direct, at Γ.", "The Kohn–Sham levels lie 1.00 eV apart, and the derivative discontinuity raises the empty ones by 0.41 eV.", "Band gap in r²SCAN+rVV10 itself, by our DFT code in the ground state: 1.17 eV, direct, at Γ."]}, "run_times": {"this_calculation": ["GPAW, GLLB-SC ground state and band-edge search (2 atoms, 5×5×5 k-mesh): 21 s on 16 vCPUs (AMD EPYC)."]}}